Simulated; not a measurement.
{"formula": "K2ZnGeTe4", "space_group": "I-42m", "property": "refractive index and optical absorption", "method": {"name": "r²SCAN+rVV10 by independent particles, moved to HSE06's gap, without excitons, local fields, phonons or spin–orbit coupling", "program": "dft", "known_error": "In our tests on 54 crystals with direct gaps over 1.2 eV, it missed the refractive index measured below the gap by 3% on average, while Abbe numbers were about a quarter too high, and absorption near the edge was often only half the measured."}, "notes": ["If p, d or f levels of Te form a band edge, spin–orbit coupling mixes them, which can brighten a weak or forbidden transition, though not one that parity forbids, and can shrink the spread between polarisations.", "The onsets share the error of HSE06's gap. In our tests on 150 semiconductors to which it gave 1 to 4 eV, HSE06 missed the measured gap by 0.3 eV on average, and was up to about 1 eV too narrow in ionic ones.", "Coordinates of k are in the reciprocal axes of the conventional cell.", "The remaining notes are on the crystal's structure and ground state.", "Without spin–orbit coupling, a narrow gap in r²SCAN+rVV10 of a compound of Sb, Te, Hg or Tl can be too wide as well as too narrow.", "With spin–orbit coupling a gap in r²SCAN+rVV10 is usually too narrow, so it needn't be nearer the real one than the gap without."], "caution": "Some of these results are doubtful; see the notes after them.", "structure": {"cell": {"a": 8.5, "c": 6.942}, "sites": [["K", "4c", 0, 0.5, 0], ["Zn", "2a", 0, 0, 0], ["Ge", "2b", 0, 0, 0.5], ["Te", "8i", 0.1665, 0.1665, 0.2586]], "relaxed_in": "r²SCAN+rVV10", "starting_structure": "a calculated one, made by putting other elements into a structure from the Materials Project or the Crystallography Open Database and relaxing it with the learned potential PET-OMat"}, "values": {"refractive_index_at_long_wavelengths": 2.72, "electronic_permittivity": 7.37, "refractive_index_at_589_nm": 3.38, "refractive_index_at_589_nm_by_polarisation": {"across c": 3.2, "along c": 3.71}, "birefringence_at_long_wavelengths": 0.353, "birefringence_at_589_nm": 0.514, "abbe_number": null, "onset_of_direct_absorption_at_1_per_μm_eV": 1.87, "onset_above_band_gap_eV": 0.86, "onset_of_direct_absorption_at_10_per_μm_eV": 2.26, "direct_absorption_at_589_nm_per_μm": 4.4, "efficiency_of_an_ideal_solar_cell_0.5_μm_thick_by_direct_absorption_percent": 12.5}, "ground_state": {"method": "r²SCAN+rVV10", "program": "dft", "energy_above_hull_meV_per_atom": 0, "magnetic_order": "none"}, "notes_on_the_results": {"notes": ["Every transition is moved up by 0.47 eV, which makes the least direct gap 1.29 eV, as in HSE06. The band gap in HSE06 is 1.01 eV, and without phonons nothing is absorbed between the two.", "The transition across r²SCAN+rVV10's least direct gap, at the zone-boundary point k = (1, 0, 0), is forbidden or nearly so: its Kane energy 2|p|²/m is under 0.01 eV. The first transition at that point whose mean Kane energy is 1 eV or more lies 2.07 eV higher.", "Direct absorption that is under 1 per μm, but can still matter in a thick piece, begins at the least direct gap of 1.29 eV.", "Some polarisation reaches 1 per μm at 1.81 eV, and at 2.00 eV all of them do, a spread of 0.20 eV. By axis, it is first reached at 1.81 eV across c and 2.00 eV along c.", "Up to 8 eV, the mean ε₂, smoothed by 0.1 eV, has peaks of 7.6 at 3.0 eV, 11 at 4.7 eV, 9.1 at 5.5 eV and 9.2 at 6.2 eV.", "Light of 589 nm lies above the direct gap, so the index there is the real part of a complex one, which we haven't tested and which can change fast with the wavelength. The mean index rises by 0.1730 from 656 to 486 nm, for an Abbe number of 13.8, which doesn't count, since the crystal absorbs at or near those wavelengths.", "Sunlight (AM1.5G) offers 47.5 mA/cm² above the band gap of 1.01 eV, of which a film 500 nm thick on a mirror, with no reflection at its front, absorbs 19.4 by direct transitions. With only the radiative loss of a perfect absorber with that gap, a film's efficiency would be 12.5%.", "Spin–orbit coupling, which is left out, narrows the band gap by 0.14 eV, but hardly changes the least direct one."]}, "run_times": {"this_property": ["HSE06 single point (8 atoms, 4×4×4 k-mesh): 48 s on 16 vCPUs (Intel Xeon).", "HSE06 single point with band energies (8 atoms, 4×4×4 k-mesh, bands at 1 k-point): 20 s on 16 vCPUs (Intel Xeon).", "r²SCAN+rVV10 single point with independent-particle optics (8 atoms, 5×5×5 k-mesh, 99 bands, k·p interpolation between the k-points): 65 s on 4 vCPUs (Intel Xeon).", "r²SCAN+rVV10 single point with independent-particle optics (8 atoms, 5×5×5 k-mesh, 1 k-point for the optics, 14 empty bands): 33 s on 4 vCPUs (Intel Xeon).", "Together these used 25 vCPU-minutes."]}}